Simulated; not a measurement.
{"formula": "Na2B8O13", "space_group": "P2_1/c", "property": "relaxed structure and ground state", "method": {"name": "revPBE", "program": "dft", "in_general": "The crystal is relaxed with density functional theory in a plane-wave PAW code, using revPBE, a GGA functional, with spin. DFT starts from a learned potential's guess (PET-MAD or PET-OMat) where that lies near the starting structure, and from the starting structure too where the guess goes far. A few collinear magnetic orders are tried wherever a moment survives, and the relaxation keeps the starting symmetry unless such an order lowers it. All this is at 0 K, for perfectly ordered crystals, without zero-point energy, spin–orbit coupling, a Hubbard U or long-range dispersion forces."}, "structure": {"cell": {"a": 8.823, "b": 18.324, "c": 6.755, "beta": 93.11}, "sites": [["Na", "4e", 0.0682, 0.1416, 0.4422], ["Na", "4e", 0.3945, 0.6014, 0.462], ["B", "4e", -0.0095, 0.6755, 0.5046], ["B", "4e", 0.2031, 0.0801, 0.9589], ["B", "4e", 0.2097, 0.0111, 0.6125], ["B", "4e", 0.267, 0.211, 0.9409], ["B", "4e", 0.2533, 0.5076, 0.7601], ["B", "4e", 0.2325, 0.7441, 0.9855], ["B", "4e", 0.3016, 0.6104, 0.9995], ["B", "4e", 0.5054, 0.2085, 0.4575], ["O", "4e", 0.0586, 0.1071, 0.0398], ["O", "4e", 0.1096, 0.228, 0.9257], ["O", "4e", 0.1718, 0.0629, 0.7456], ["O", "4e", 0.1385, 0.6952, 0.4707], ["O", "4e", 0.1935, 0.034, 0.4114], ["O", "4e", 0.1864, 0.6734, 0.988], ["O", "4e", 0.2556, 0.559, 0.1544], ["O", "4e", 0.2675, 0.0181, 0.0712], ["O", "4e", 0.3189, 0.1421, 0.9663], ["O", "4e", 0.3534, 0.2262, 0.4286], ["O", "4e", 0.3066, 0.5768, 0.8018], ["O", "4e", 0.3873, 0.7368, 0.4947], ["O", "4e", 0.4532, 0.6381, 0.0638]], "relaxed_in": "revPBE", "starting_structure": "a measured one from the Crystallography Open Database", "before_relaxation": {"space_group": "P2_1/c", "cell": {"a": 8.429, "b": 17.796, "c": 6.542, "beta": 96.49}, "sites": [["Na", "4e", 0.0367, 0.1374, 0.4181], ["Na", "4e", 0.4234, 0.5994, 0.459], ["B", "4e", 0.0231, 0.6733, 0.5148], ["B", "4e", 0.1859, 0.0818, 0.9384], ["B", "4e", 0.199, 0.0115, 0.5938], ["B", "4e", 0.2327, 0.216, 0.9183], ["B", "4e", 0.2561, 0.5058, 0.7429], ["B", "4e", 0.2626, 0.7448, 0.9731], ["B", "4e", 0.3181, 0.6079, 0.9918], ["B", "4e", 0.4724, 0.2023, 0.4463], ["O", "4e", 0.0363, 0.1046, 0.0232], ["O", "4e", 0.0693, 0.2287, 0.9068], ["O", "4e", 0.1474, 0.0622, 0.7236], ["O", "4e", 0.171, 0.691, 0.4608], ["O", "4e", 0.1824, 0.0334, 0.3888], ["O", "4e", 0.2062, 0.6745, 0.969], ["O", "4e", 0.2563, 0.5578, 0.1435], ["O", "4e", 0.2702, 0.0218, 0.0526], ["O", "4e", 0.2964, 0.148, 0.9417], ["O", "4e", 0.3143, 0.2179, 0.403], ["O", "4e", 0.3257, 0.573, 0.7921], ["O", "4e", 0.4237, 0.7405, 0.4891], ["O", "4e", 0.4761, 0.6324, 0.0766]]}}, "values": {"volume_Å3_per_atom": 11.85, "density_g_per_cm3": 2.07, "formation_energy_eV_per_atom": -2.295, "band_gap_eV": 5.53, "least_direct_gap_eV": 5.53, "magnetic_order": "none"}, "measured": ["The calculation began from the structure of COD 8103738 (Zeitschrift fuer Kristallographie (149,1979-) 217 444 2002)."], "notes_on_the_results": {"notes": ["Relaxed Na₂B₈O₁₃: space group P2_1/c, 92 atoms in the primitive cell, 11.85 Å³ per atom, 2.07 g/cm³", "Neighbours: Na1 has 6 O at 2.28 to 2.96 Å [1 more O at 3.27 Å]. Na2 has 7 O at 2.48 to 2.85 Å [1 more O at 3.37 Å]. B1, B3, B4, B5, B6 and B8 have 3 O at 1.35 to 1.42 Å. B2 and B7 have 4 O at 1.46 to 1.54 Å. O1, O3, O4, O8 and O13 have 2 B at 1.35 to 1.50 Å (120 to 140° apart) and 1 Na at 2.59 to 2.85 Å. O2, O5, O7, O11 and O12 have 2 B at 1.37 to 1.48 Å (117 to 123° apart) and 1 Na at 2.28 to 2.50 Å. O6 and O9 have 2 B (1 at 1.35 to 1.36 and 1 at 1.53 to 1.54 Å) (118 to 121° apart) and 1 Na at 2.39 to 2.66 Å. O10 has 2 B at 1.38 Å (136° apart) and 1 Na at 2.96 Å. The shortest Na–B distance is 2.91 Å.", "Formation energy: −2.295 eV per atom, from bcc Na (space group Im-3m), α-rhombohedral B (space group R-3m) and O₂ molecules.", "Magnetism: no moments survive from a start with parallel spins.", "Band gap (revPBE): 5.53 eV, direct, at Γ."]}, "run_times": {"this_calculation": ["The learned potential PET-MAD, first guess at the structure, which DFT may not use (92 atoms): 47 s on 4 vCPUs (AMD EPYC).", "revPBE single point, 2 runs (92 atoms): 22 s (12 k-points, spin-polarised) and 35 s (36 k-points) on 16 vCPUs (Intel Xeon).", "revPBE relaxation, 2 runs (92 atoms, 12 k-points): 21 s (2 steps) and 68 s (10 steps) on 16 vCPUs (Intel Xeon).", "revPBE single point with band energies, 2 runs (92 atoms, 12 k-points): 28 s (bands at 5 k-points) and 30 s (bands at 34 k-points) on 16 vCPUs (Intel Xeon).", "Together these used 58 vCPU-minutes."]}}